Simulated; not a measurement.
{"formula": "Nb12Ga3Ge", "space_group": "Pmmm", "property": "Bader charges", "method": {"name": "r²SCAN, with Bader's analysis of the density", "program": "our DFT code", "known_error": "In our tests on over 100 crystals, our DFT code's and VASP's mean charges of an element differed by 0.01 e in the median, and by about 0.3 e at most, in perchlorates, where our DFT code's match a calculation with all the electrons."}, "notes": ["Sites are numbered by element in the order of the structure's list, and are given only where an element's atoms differ by 0.05 e or more.", "A Bader charge is not an oxidation state: in a salt it's usually smaller, and in an alloy it also counts how the atoms share the space.", "Our own script averages the atoms' charges, and gives any maximum of the density on a bond between two like atoms of a non-metal or metalloid to those atoms.", "Electrons between the atoms, as in an electride, count as an atom's unless the density has a maximum there."], "structure": {"cell": {"a": 5.158, "b": 5.158, "c": 10.313}, "sites": [["Nb", "2i", 0.2505, 0, 0], ["Nb", "2j", 0.2523, 0, 0.5], ["Nb", "2r", 0, 0.5, 0.1237], ["Nb", "2r", 0, 0.5, 0.3753], ["Nb", "4v", 0.5, 0.2509, 0.2511], ["Ga", "1f", 0.5, 0.5, 0], ["Ga", "2q", 0, 0, 0.2505], ["Ge", "1h", 0.5, 0.5, 0.5]], "relaxed_in": "r²SCAN", "starting_structure": "a calculated one from the Materials Project"}, "values": {"mean_charges_e": {"Nb": 0.32, "Ga": -0.89, "Ge": -1.17}, "charges_of_unlike_sites_e": {"Nb1": 0.29, "Nb2": 0.35, "Nb3": 0.3, "Nb4": 0.34, "Nb5": 0.32}, "mean_basin_volumes_Å3": {"Nb": 16.9, "Ga": 17.6, "Ge": 19.1}}, "ground_state": {"method": "r²SCAN", "program": "our DFT code", "energy_above_hull_meV_per_atom": 50, "magnetic_order": "none"}, "run_times": {"this_property": ["Our DFT code, r²SCAN single point with Bader charges (16 atoms, 320 k-points): 27 s on 16 vCPUs (Intel Xeon)."]}}